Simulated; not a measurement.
{"formula": "PbAs2O6", "space_group": "P-31m", "property": "point defect", "of": {"defect": "Si on As's site"}, "method": {"name": "HSE06 supercell at one k-point, with the atoms held where r²SCAN left them after a search in PBEsol, and corrected for its size", "program": "VASP 6.6.1, with our DFT code for the band gap and the permittivities, and pydefect 0.10.1 for the correction", "known_error": "Only two deep acceptors' levels were checked, which were 0.06 and 0.13 eV deeper than measured; it binds localised holes less deeply than our study in r²SCAN, by up to 2 eV in the widest gaps."}, "notes": ["Charges from +1 to −1 were calculated, in a supercell of 72 atoms whose images lie 9.8 Å apart. There, at one mean-value k-point, away from Γ, VASP relaxed nine defect structures with PBEsol, and then, with r²SCAN, the best at each charge that the defect held. A relaxation stops, often at its first step in the second functional, once it is predicted to gain under 4 meV more in the first or 8 meV in the second, and that gain is counted. One that runs out of steps may have up to 50 meV left. The size correction (after Kumagai and Oba) uses a static permittivity of 15 to 26 by axis.", "This Si has no valence electron left to give once the defect's charge is −1, so at +1 the further holes are on the host's atoms. Only the nearest neighbours are listed, so longer bonds may be left out.", "The remaining notes are on the crystal's structure and ground state.", "The gap in r²SCAN is typically 20 to 30% too narrow, by our tests.", "With spin–orbit coupling a gap in r²SCAN is usually too narrow, so it needn't be nearer the real one than the gap without."], "caution": "Some of these results are doubtful; see the notes after them.", "values": {"host_band_gap_eV": 3.86, "stable_charges": [1, -1], "further_charges_may_be_stable": true, "transition_levels": [{"charges": "+1/-1", "above_valence_band_eV": 0.1, "below_conduction_band_eV": 3.76}]}, "structure": {"cell": {"a": 4.889, "c": 5.528}, "sites": [["Pb", "1a", 0, 0, 0], ["As", "2d", "1/3", "2/3", 0.5], ["O", "6k", 0.3841, 0, 0.3127]], "relaxed_in": "r²SCAN", "starting_structure": "a calculated one from the Materials Project"}, "ground_state": {"method": "r²SCAN", "program": "our DFT code", "energy_above_hull_meV_per_atom": 0, "magnetic_order": "none"}, "notes_on_the_results": {"notes": ["VASP then ran HSE06 on four of the defect's structures and on the perfect cell, with the atoms held. Those are the states that were stable in r²SCAN or might become so, and the hybrid hasn't tested any other charge. The valence-band top is the perfect cell's highest level, moved by r²SCAN's step from its k-point to the true top, and the gap of 3.9 eV is HSE06's by our DFT code. These values leave out spin–orbit coupling, which narrows the ground state's gap by 0.17 eV.", "As the Fermi level rises through the gap, the defect's charge goes from +1 to −1. (+1/−1) lies 0.10 eV above the valence-band top and 3.76 eV below the conduction-band bottom. It takes more than one electron at once, but there the charge 0 lies 0.08 eV higher by a hydrogen-like estimate, so near that a negative U isn't shown.", "Counting from the valence-band top, the study from r²SCAN's energies, in the same gap, has (0/−1) at 0.20 eV. That study's energy at a charge of 0 isn't plain r²SCAN's, whose self-interaction tends to spread a carrier. The trapped hole's energy is taken from its orbital, as calculated in the same structure without that carrier.", "At a charge of −1, it has 6 O at 1.79 Å, where As had 6 O at 1.84 Å. At a charge of +1, it has 6 O at 1.70 to 2.00 Å, where As had 6 O at 1.84 Å, and one O atom has moved 1.1 Å off its site, and two O have formed a bond of 1.51 Å.", "At a charge of +1, HSE06 leaves a force of 1.1 eV/Å, net of any in the perfect cell, on an atom, so that state might gain up to some tenths of an eV by relaxing.", "No starting structure put a second hole into the first one's distortion, so a state with two may lie lower than any here, which would deepen its level or add one.", "A charge of 0 came out stable in r²SCAN, and here its energy is only an estimate, so the level that skips it may be false.", "The level (+1/−1) lies so near the valence-band top that the charge +1 may not be stable. In such a compound of Pb, HSE06's gap may be too wide as well as too narrow, and the levels' depths err with it."]}, "run_times": {"this_property": ["Our DFT code, r²SCAN single point (9 atoms, 81 k-points): 6 s on 4 vCPUs (Intel Xeon).", "Our DFT code, HSE06 single point with band energies (9 atoms, 4×4×4 k-mesh, bands at 1 k-point): 9 s on 16 vCPUs (Intel Xeon).", "Our DFT code, r²SCAN single point with band energies (9 atoms, 6×6×6 k-mesh, bands at 4 k-points): 6 s on 4 vCPUs (Intel Xeon).", "Our DFT code, r²SCAN DFPT Γ-point phonons, permittivity and Born charges with their ground state (9 atoms, 81 k-points, further k-points of its own for the field's response): 8 s on 16 vCPUs (AMD EPYC).", "pydefect, finite-size charge corrections, 16 runs: 2 to 4 s each on 4 vCPUs, summing to 52 s.", "Its runs, timed or not, include those on the perfect crystal, and the semilocal search for the defect's structures."]}}